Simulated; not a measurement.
{"formula": "Ba6Rh2As", "space_group": "C2/m", "property": "magnetic moments under pressure", "method": {"name": "r²SCAN+rVV10, from cells of slightly less and more volume with the shape and atoms relaxed, at 0 K", "program": "dft", "known_error": "In our tests of r²SCAN on three strongly magnetic metals, the net moment's fall with pressure was within 12% of the measured one in two of them, but three times too small in YFe₂, and in 29 crystals whose d ln m/d ln V was 1 or more, another meta-GGA found no magnetic order in half, and typically differed by a factor of two in the rest."}, "caution": "The crystal's structure or ground state is in some doubt; see the notes after the results.", "structure": {"cell": {"a": 17.283, "b": 5.279, "c": 7.773, "beta": 70.06}, "sites": [["Ba", "4i", 0.1702, 0, 0.1334], ["Ba", "4i", 0.1704, 0, 0.6267], ["Ba", "4i", 0.5002, 0, 0.7393], ["Rh", "4i", 0.3337, 0, 0.6578], ["As", "2a", 0, 0, 0]], "relaxed_in": "r²SCAN+rVV10", "starting_structure": "a calculated one from the Alexandria database"}, "values": {"log_moment_slope_with_log_volume": -1.8, "hydrostatic_bulk_modulus_GPa": 25.6}, "ground_state": {"method": "r²SCAN+rVV10", "program": "dft", "energy_above_hull_meV_per_atom": 29, "magnetic_order": "ferromagnetic", "kind_of_order_is_decided_in_this_method": false}, "notes_on_the_results": {"notes": ["With 2% less and more volume (steps of 0.02 in ln V), and the shape and atoms relaxed, in the same magnetic order, the pressure changes by +0.54 and −0.49 GPa, which is a bulk modulus of 25.6 GPa. Each 1% of volume changes a by 0.25%, b by 0.24% and c by 0.41%, and the angles too.", "The integral of the spin density's size, which is 0.11 μB per atom, changes by +3.54% when squeezed and by −3.65% when stretched, so d ln m/d ln V is −1.80. The net moment changes by +0.020 and −0.020 μB per formula unit.", "The remaining notes are on the crystal's structure and ground state.", "The crystal's relaxation moved far from the starting structure.", "The crystal's strongest bonds, judged by their lengths, formed layers before its relaxation, and now form a three-dimensional network.", "The magnetic order is undecided, since a rougher run with opposed spins, which are slight within the atomic spheres, ended near or below parallel spins and wasn't followed up. DFT often gives a metal weak moments that the real one lacks, so this one's may not be real."]}, "run_times": {"this_property": ["r²SCAN+rVV10 relaxation in a fixed cell, 9 runs (9 atoms, 315 k-points, spin-polarised): from 72 s (2 steps) to 3.8 min (4 steps) on 16 vCPUs, summing to 19 min."]}}